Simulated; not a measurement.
{"formula": "CaMo(PO4)2", "space_group": "C2/m", "property": "magnetic ground state among collinear orders", "method": {"name": "r²SCAN+U (U = 2.7 eV on Mo)", "program": "dft", "known_error": "On oxides and halides with a U in our tests, it told rightly whether a magnet has a net moment or is an antiferromagnet in 158 of 184, missed measured ordered moments by 0.3 μB on average, and gave an order to 10 of 11 that really have none. Its competing phases and elements may have used any of our builds. Put on one zero, their energies agreed within 0.13 meV per atom in nine of ten, but about one magnetic run in fifty ended in another state."}, "notes": ["The moments are spins alone, and a site's is that within a sphere whose radius is about 0.4 of its atom's shortest bond. That holds only a third to three quarters of a 4d or 5d ion's spin.", "The gap in r²SCAN+U may be too narrow, but a U on Mo or W can also open a gap in a crystal that is really a metal."], "caution": "Some of these results are doubtful; see the notes after them.", "structure": {"cell": {"a": 7.965, "b": 5.324, "c": 7.108, "beta": 91.97}, "sites": [["Ca", "2a", 0, 0, 0], ["Mo", "2c", 0, 0, 0.5], ["P", "4i", 0.3632, 0, 0.7308], ["O", "4i", 0.2425, 0, 0.5548], ["O", "4i", 0.281, 0, 0.9169], ["O", "8j", 0.0267, 0.2601, 0.2862]], "relaxed_in": "r²SCAN+U (U = 2.7 eV on Mo)", "starting_structure": "a calculated one from the Open Quantum Materials Database"}, "values": {"magnetic_order": "antiferromagnetic", "kind_of_order_is_decided_in_this_method": true, "net_moment_μB_per_formula_unit": 0.0, "site_moments_μB": {"Mo": [1.1, -1.1]}, "list_of_orders": [{"order": "the ground state's order (spins opposed in half of the Mo–Mo pairs at 4.79 Å and all at 7.11 Å)", "energy_meV_per_magnetic_atom": -6.8}, {"order": "spins opposed in half of the Mo–Mo pairs at 4.79 Å and none at 7.11 Å", "energy_meV_per_magnetic_atom": -6.8}, {"order": "spins opposed in all of the Mo–Mo pairs at 4.79 Å and all at 7.11 Å", "energy_meV_per_magnetic_atom": -2.7}, {"order": "spins opposed in all of the Mo–Mo pairs at 4.79 Å and none at 7.11 Å", "energy_meV_per_magnetic_atom": -2.6}, {"order": "parallel spins", "energy_meV_per_magnetic_atom": 0}]}, "ground_state": {"method": "r²SCAN+U", "program": "dft", "energy_above_hull_meV_per_atom": 5}, "notes_on_the_results": {"notes": ["By their coarse meshes of k-points, the list's energies can be several meV off.", "Spins are opposed in half of the Mo–Mo pairs at 4.79 Å and in all at 5.32 Å. The spins form alternating (1 1 −1) layers, 3.8 Å apart.", "This is the lowest state found from seven collinear starts. The list's distances and energies, per Mo, are from rougher runs with fewer k-points, on the structure relaxed from parallel spins. With the full k-points, and relaxed only where that promised a gain, this state lies 6.8 meV per Mo below parallel spins. Relaxing this order promised next to no gain, so its structure is the one to which the parallel start relaxed. The list leaves out further states, from −0.1 up.", "The electrons with a U may settle in several states, and this is the lowest that a search found in this cell."]}}